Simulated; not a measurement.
{"formula": "ZrTiCu2Sn4", "space_group": "P4mm", "property": "Bader charges", "method": {"name": "r²SCAN, with Bader's analysis of the density", "program": "our DFT code", "known_error": "In our tests on over 100 crystals, our DFT code's and VASP's mean charges of an element differed by 0.01 e in the median, and by about 0.3 e at most, in perchlorates, where our DFT code's match a calculation with all the electrons."}, "notes": ["Sites are numbered by element in the order of the structure's list, and are given only where an element's atoms differ by 0.05 e or more.", "A Bader charge is not an oxidation state: in a salt it's usually smaller, and in an alloy it also counts how the atoms share the space.", "Our own script averages the atoms' charges, and gives any maximum of the density on a bond between two like atoms of a non-metal or metalloid to those atoms.", "Electrons between the atoms, as in an electride, count as an atom's unless the density has a maximum there.", "The values leave out spin–orbit coupling.", "The remaining notes are on the crystal's structure and ground state.", "r²SCAN puts grey tin, the reference for Sn, about 0.1 eV per atom too far below white tin, the metal (against the real difference in Mehl et al., arXiv:2010.07168). So a metal's formation energy can be about 0.1 eV too high for each Sn atom, as our fit to measured intermetallics also finds, with a wide scatter. That changes its energy above the hull only where elemental Sn is a competing phase."], "values": {"mean_charges_e": {"Zr": 1.37, "Ti": 1.23, "Cu": -0.35, "Sn": -0.47}, "charges_of_unlike_sites_e": {"Sn1": -0.42, "Sn2": -0.55, "Sn3": -0.46}, "mean_basin_volumes_Å3": {"Zr": 16.1, "Ti": 12.4, "Cu": 14.9, "Sn": 24.1}}, "structure": {"cell": {"a": 4.123, "c": 9.112}, "sites": [["Zr", "1a", 0, 0, 0], ["Ti", "1b", 0.5, 0.5, 0.4994], ["Cu", "2c", 0.5, 0, 0.7414], ["Sn", "1a", 0, 0, 0.567], ["Sn", "1b", 0.5, 0.5, 0.9183], ["Sn", "2c", 0.5, 0, 0.2564]], "relaxed_in": "r²SCAN", "starting_structure": "a calculated one from the Open Quantum Materials Database"}, "ground_state": {"method": "r²SCAN", "program": "our DFT code", "energy_above_hull_meV_per_atom": 38, "magnetic_order": "none"}, "run_times": {"this_property": ["Our DFT code, r²SCAN single point with Bader charges (8 atoms, 576 k-points): 40 s on 4 vCPUs (AMD EPYC)."]}}